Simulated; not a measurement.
{"step": "Ir(cyclo[C(CH2CH2)CHCHCHCH])(chd)* → Ir(chd)* + cyclo[C(CH2CH2)CHCHCHCH]*", "abbreviations": {"chd": "1,3-cyclohexadiene, C6H8"}, "face": "Ir(100)", "about": "Part of a network of reactions for the thermal atomic layer deposition of Ir on itself. The slab was cut from the crystal at rev-vdW-DF2's lattice (a = 3.859 Å), and is 7.7 Å thick, with its lowest 60% of atoms held. In rev-vdW-DF2 its surface energy is 22% above that of the lowest face that was tried, (111). In rev-vdW-DF2's tests of this slab with Cl, CO and an adatom, a finer k-mesh than the energies' moved an energy of adsorption by up to 0.009 eV (0.5%), a wider cell (where the site was the same) by 0.02 eV (0.9%), and more held layers by 0.06 eV (3.3%), where the percentages are of those energies' mean size. This face is as it was cut. A real clean Ir(100) takes on a denser, nearly hexagonal top layer, which many adsorbates undo, and which wasn't calculated.", "method": "Plane-wave PAW DFT in our DFT code. rev-vdW-DF2 made the structures and vibrations, from starts that learned potentials proposed, and r²SCAN+rVV10, optB88-vdW and RPBE are single points on those structures. optB88-vdW is close kin to rev-vdW-DF2, so their agreement shows little, and RPBE has no dispersion, so it binds large fragments too weakly. A star marks what is adsorbed. Each fragment is alone in its cell on a clean face, where a film that grows is crowded and rough. Energies are electronic, with no zero-point energy unless they say so. The slab is Ir125, with its lowest 75 atoms held, in a cell of 1.86 nm² by 25 Å, with a dipole correction. Its k-mesh is 2×2 shifted for structures and 3×3 shifted for energies, which are extrapolated from a Gaussian smearing of 0.2 eV. Each energy had a search for lower electronic states. rev-vdW-DF2's also tested for a magnet, and the other methods have spin only where it found one. Wavenumbers are with the slab held still, so by the reduced mass the stretch of a bond to one of its atoms is too low, by up to about half where that atom is much the lighter. Reactants and products are each at their lowest found, and apart, from runs that aren't among those timed here. Atoms count as bonded within 1.22 times the sum of their covalent radii plus 0.1 Å, and hollows of different stacking aren't told apart.", "search": "The learned potential PET-MAD began 32 scans, and refined the lowest, which it also tried at 24 other places. Another learned potential climbed from 32 copies of the lowest tops. A second search began from a low pose of Ir(cyclo[C(CH2CH2)CHCHCHCH])(chd)* that DFT had relaxed. DFT tried 2 of the lowest paths, and a lower one may exist. Moves between sites and conformers are taken to be faster than the step. One calculator jumped between all these structures, which is the likely cause of any warning on its trajectory's energy.", "known_errors": ["Against 15 barriers of small molecules on Ru, Rh, Ir and NiAl, derived from measurements (three are those of functionals that match molecular beams, one of them RPBE), the mean absolute error was 0.41 eV (46% of the mean size) in rev-vdW-DF2, 0.50 (55%) in r²SCAN+rVV10, 0.35 (39%) in optB88-vdW and 0.16 (18%) in RPBE. On average rev-vdW-DF2 put the 7 from the gas 0.56 eV (77%) too low, the 5 splittings on the surface 0.29 eV (31%) too low and the 3 recombinations 0.28 eV (22%) too high. In rev-vdW-DF2, 29 differences between them of over 0.2 eV (0.87 on average) were 58% off, and 86% had the right sign. So rev-vdW-DF2 missed our pass mark (0.2 eV and 25%, with differences under 50% off and 85% right in sign). RPBE met it. Trends between faces are barely tested. No measured case had a halogen, a precursor or a large ligand, or was on Mo or a silicide.", "In all 26 whole reactions that were checked against tabulated enthalpies (of metal halides, carbonyls and RuO₄), all four methods put the way from the gaseous precursor to the film too far uphill, by a mean 1.6 to 1.9 eV a molecule (47% to 57% of the mean size). Their spread doesn't show this error, and how it's shared among the steps is unknown.", "A random 162 steps were searched again on PET-MAD alone, about three times as hard and from another seed. In rev-vdW-DF2 its top was over 0.1 eV lower (about 14% of a typical barrier) in 24, and that much higher in 11. Only 10 of the lower ones were converged saddles that lead to the products, and those were at most 0.5 eV lower.", "As a test of the program alone, VASP made r²SCAN+rVV10 single points on the same structures for 1099 steps of smaller fragments without spin. Its barriers differed from our DFT code's by a mean 0.004 eV (0.6% of their mean size), and by at most 0.03."], "outcome": "The top is a saddle that was converged on DFT's forces, with a negative curvature along its mode. DFT relaxations from its two sides gave the structures before and after it. Those could stop at 0.05 eV/Å, so either may be a shelf and no true minimum.", "top_above_the_reactants_eV": {"rev-vdW-DF2": 0.79, "r²SCAN+rVV10": 0.76, "optB88-vdW": 0.89, "RPBE": 0.91, "range": "0.15 eV, 18% of their mean size (0.13 eV without RPBE)"}, "reaction_energy_eV": {"rev-vdW-DF2": -0.46, "r²SCAN+rVV10": -0.44, "optB88-vdW": -0.52, "RPBE": -1.14, "range": "0.70 eV, 109% of their mean size (0.08 eV without RPBE)", "signs": "agree"}, "rates": {"about": "By transition-state theory, at kT/h over the highest in free energy of the top and the two sides, with no tunnelling, diffusion or count of equivalent paths. Where two fragments meet, a constant is per site, and is to be multiplied by both coverages. The adsorbate's atoms vibrate harmonically on a rigid slab, with imaginary modes and those under 50 cm⁻¹ raised to that, which understates the entropy of what is loosely bound.", "°C": [200, 300, 400], "forward": {"rev-vdW-DF2_zero_point_change_to_the_top_eV": -0.11, "rev-vdW-DF2_prefactor_over_the_top_at_300_°C_per_s": "7.4e+12", "log10_rate_constant_per_s": {"rev-vdW-DF2": [5.6, 6.9, 7.8], "r²SCAN+rVV10": [5.8, 7.1, 8.0], "optB88-vdW": [4.5, 6.0, 7.1], "RPBE": [4.3, 5.8, 6.9], "range": [1.5, 1.3, 1.1], "range_without_RPBE": [1.3, 1.1, 0.9]}}, "backward": {"rev-vdW-DF2_zero_point_change_to_the_top_eV": -0.13, "rev-vdW-DF2_prefactor_over_the_top_at_300_°C_per_s": "1.2e+11", "log10_rate_constant_per_s": {"rev-vdW-DF2": [-0.9, 1.2, 2.7], "r²SCAN+rVV10": [-0.3, 1.7, 3.1], "optB88-vdW": [-2.5, -0.1, 1.6], "RPBE": [-9.4, -5.8, -3.3], "range": [9.1, 7.5, 6.4], "range_without_RPBE": [2.2, 1.8, 1.5]}}}, "in_rev-vdW-DF2": {"apart": {"Ir(cyclo[C(CH2CH2)CHCHCHCH])(chd)*": "Ir to 4 Ir; C to 1 Ir (×8)", "Ir(chd)*": "Ir to 4 Ir", "cyclo[C(CH2CH2)CHCHCHCH]*": "C to 1 Ir (×6)"}, "along_the_path": {"before": {"eV_against_the_top_on_the_structures_mesh": -0.78, "parting_Ir1–C2_Å": 2.08, "bonded": "Ir to 4 Ir; C to 1 Ir (×8)"}, "top": {"eV_against_the_top_on_the_structures_mesh": 0.0, "parting_Ir1–C2_Å": 2.28, "bonded": "Ir to 4 Ir; C to 1 Ir (×9)"}, "after": {"eV_against_the_top_on_the_structures_mesh": -0.38, "parting_Ir1–C2_Å": 3.2, "bonded": "Ir to 4 Ir; C to 2 Ir; H to 1 Ir; C to 1 Ir (×8)"}}, "at_the_top": {"bonds_to_the_slab_Å": {"Ir1–Ir(s)": [2.44, 2.5, 2.61, 2.73], "C2–Ir(s)": [2.34], "C8–Ir(s)": [2.17], "C9–Ir(s)": [2.13], "C11–Ir(s)": [2.13], "C13–Ir(s)": [2.37], "C15–Ir(s)": [2.27], "C17–Ir(s)": [2.12], "C19–Ir(s)": [2.28], "C29–Ir(s)": [2.18]}, "own_bonds_Å": {"Ir1–C2": 2.28, "Ir1–C5": 2.42, "C2–C5": 1.54, "C5–H6": 1.15, "C5–C8": 1.51, "C8–C9": 1.5, "C9–C11": 1.5, "C11–C13": 1.47, "C8–C15": 1.49, "C13–C15": 1.43, "C17–C19": 1.49, "Ir1–C21": 2.09, "C19–C21": 1.49, "C21–C23": 1.53, "C23–C26": 1.53, "C17–C29": 1.5, "C26–C29": 1.54}, "bader_charge_e": -0.29, "bader_charges_e": {"Ir1": 0.2, "C2": -0.23, "C5": 0.0, "C8": -0.07, "C9": -0.1, "C11": -0.09, "C13": -0.09, "C15": -0.1, "C17": -0.1, "C19": -0.08, "C21": -0.11, "C23": 0.05, "C26": 0.04, "C29": -0.1}, "work_function_eV": {"clean": 5.81, "with_it": 4.46}, "d_band_centre_of_the_bonded_atoms_when_clean_eV": -2.03, "largest_move_of_a_slab_atom_Å": 0.3, "wavenumbers_cm-1": "172i 91 98 104 123 135 146 152 177 200 216 251 285 306 327 333 365 376 407 443 485 513 528 550 564 587 619 691 695 749 765 776 785 810 815 827 846 868 879 885 885 914 916 922 949 965 967 988 1030 1031 1040 1051 1068 1092 1117 1118 1142 1167 1171 1215 1235 1255 1261 1262 1269 1299 1306 1309 1312 1327 1336 1411 1423 1456 2441 2655 2854 2878 2904 2917 2925 2941 2949 2960 2989 2990 3002 3046 3077 3116", "structure_Å": "Ir1 0.00 0.00 1.70; C2 0.70 2.06 2.39; H3 1.49 1.83 3.11; H4 0.85 3.12 2.05; C5 -0.73 1.93 2.96; H6 -0.99 0.85 3.24; H7 -0.76 2.40 3.97; C8 -1.84 2.43 2.06; C9 -2.09 3.91 2.01; H10 -1.48 4.54 2.67; C11 -3.58 4.11 2.05; H12 -4.00 4.94 2.62; C13 -4.20 2.78 2.15; H14 -5.21 2.63 2.52; C15 -3.18 1.77 2.14; H16 -3.31 0.79 2.59; C17 0.81 -3.63 2.03; H18 1.41 -4.43 2.50; C19 1.38 -2.27 2.28; H20 2.46 -2.28 2.46; C21 0.60 -1.36 3.17; H22 1.27 -0.79 3.84; C23 -0.52 -2.06 3.94; H24 -0.04 -2.73 4.68; H25 -1.10 -1.32 4.52; C26 -1.45 -2.88 3.05; H27 -2.08 -2.19 2.47; H28 -2.14 -3.47 3.67; C29 -0.67 -3.83 2.13; H30 -0.86 -4.89 2.40; Ir(s) -1.48 -1.15 0.04; Ir(s) -1.47 1.64 0.08; Ir(s) 1.43 -1.31 0.21; Ir(s) 1.30 1.66 0.17; Ir(s) -1.46 4.33 0.01; Ir(s) -4.18 4.36 0.02; Ir(s) -4.19 1.57 0.11; Ir(s) 1.30 -3.91 -0.01; Ir(s) -1.40 -3.87 0.07"}}, "notes": ["Whatever has over nine atoms other than H is in a wider cell than the rest. Each energy is taken against its own cell's clean slab."], "doubts": ["Some of these results are doubtful; see the notes after them."], "notes_on_the_results": {"doubts": ["Ir(cyclo[C(CH2CH2)CHCHCHCH])(chd)* has a ring that lies on the slab, and holds its Ir by only one carbon, so it's well on the way to splitting."]}, "run_times": ["a search for a fragment's poses with the learned potential PET-MAD (155 atoms): 1,546 s on 16 vCPUs (Intel Xeon).", "a search for a step's saddles with the learned potential PET-MAD, 2 runs (155 atoms): 3,588 to 7,173 s each on 16 vCPUs (AMD EPYC, Intel Xeon).", "rev-vdW-DF2 search for a saddle and its ends in our DFT code, with the learned potential PET-MAD choosing the steps, 2 runs (155 atoms): 2,829 to 4,062 s each on 16 vCPUs (Intel Xeon).", "rev-vdW-DF2 relaxation of a slab in our DFT code (125 atoms): 186 s on 16 vCPUs (Intel Xeon).", "a run of our DFT code that needed more memory, 2 runs (125 to 155 atoms): 383 to 450 s each on 16 vCPUs (Intel Xeon).", "rev-vdW-DF2 single point on a slab in our DFT code, with a search for lower electronic states, 2 runs (125 to 155 atoms): 422 to 863 s each on 32 vCPUs (AMD EPYC, Intel Xeon).", "r²SCAN+rVV10 single point on a slab in our DFT code, with a search for lower electronic states, 2 runs (125 to 155 atoms): 405 to 454 s each on 16 vCPUs (AMD EPYC).", "optB88-vdW single point on a slab in our DFT code, with a search for lower electronic states, 2 runs (125 to 155 atoms): 155 to 195 s each on 16 vCPUs (AMD EPYC).", "RPBE single point on a slab in our DFT code, with a search for lower electronic states, 2 runs (125 to 155 atoms): 199 to 231 s each on 16 vCPUs (AMD EPYC, Intel Xeon).", "rev-vdW-DF2 single point on a slab in our DFT code, with a search for lower electronic states (125 atoms): 291 s on 16 vCPUs (Intel Xeon).", "searches for saddles and their ends with a learned potential, and not DFT (155 atoms): 30 s on one shared H100.", "rev-vdW-DF2 force constants of an adsorbate by finite differences in our DFT code, 5 runs (155 atoms): 1,489 to 5,643 s each on 16 vCPUs (AMD EPYC, Intel Xeon)."]}